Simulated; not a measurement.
{"formula": "Nb4InC2P", "space_group": "P-6m2", "property": "electric field gradients and quadrupole couplings", "method": {"name": "r²SCAN", "program": "dft", "known_error": "In our tests on 74 crystals, 83 quadrupole couplings of various elements lay typically 10% from the measured ones, and within 25% four times in five, though small ones can be far off."}, "notes": ["The gradients are for atoms at rest. Vzz is the tensor's principal value of largest size. A coupling is the size of eQVzz/h, for the isotope's tabulated quadrupole moment Q (Stone, IAEA, INDC(NDS)-0833, 2021). A site's number counts its element's sites in the structure's order.", "Spin–orbit coupling is left out, which can move the gradients at and beside In. In our tests it moved some heavy elements' by next to nothing, and Bi's in Bi₂Se₃ by over half.", "At Nb1, Nb2, C and P, a coarser mesh of k-points may change the gradient by up to a quarter, or by 0.04 × 10²¹ V/m² where it is small."], "values": {"sites": {"Nb1": {"Vzz_1e21_V_per_m2": -1.4, "asymmetry": 0.0, "isotope": "93Nb", "quadrupole_coupling_size_MHz": 10.9, "highest_NQR_line_MHz": 1.81}, "Nb2": {"Vzz_1e21_V_per_m2": 3.63, "asymmetry": 0.0, "isotope": "93Nb", "quadrupole_coupling_size_MHz": 28.1, "highest_NQR_line_MHz": 4.68}, "In": {"Vzz_1e21_V_per_m2": -21.9, "asymmetry": 0.0, "Vzz_axis": "along c", "isotope": "115In", "quadrupole_coupling_size_MHz": 409, "highest_NQR_line_MHz": 68.2}, "C": {"Vzz_1e21_V_per_m2": 0.25, "asymmetry": 0.0}, "P": {"Vzz_1e21_V_per_m2": -1.34, "asymmetry": 0.0}}}, "structure": {"cell": {"a": 3.248, "c": 12.953}, "sites": [["Nb", "2g", 0, 0, 0.3664], ["Nb", "2h", "1/3", "2/3", 0.1856], ["In", "1a", 0, 0, 0], ["C", "2i", "2/3", "1/3", 0.2711], ["P", "1d", "1/3", "2/3", 0.5]], "relaxed_in": "r²SCAN", "starting_structure": "a calculated one from the Open Quantum Materials Database"}, "ground_state": {"method": "r²SCAN", "program": "dft", "energy_above_hull_meV_per_atom": 8, "magnetic_order": "none"}, "notes_on_the_results": {"notes": ["By Löwdin's projections, In's p orbital along the axis of Vzz holds 0.98 electrons, and the two across it 0.63 each on average. These counts move charge from anions to cations, so they compare only between sites with like neighbours, and to about 0.03 electron. In our tests such counts followed large changes of a gradient, but not always those of about 10%."]}, "run_times": {"this_property": ["r²SCAN single point with electric field gradients (8 atoms, 4,375 k-points): 15 s on 16 vCPUs (AMD EPYC).", "r²SCAN single point with electric field gradients (8 atoms, 2,000 k-points): 27 s on 4 vCPUs (AMD EPYC).", "r²SCAN single point (8 atoms, 900 k-points): 23 s on 4 vCPUs (AMD EPYC).", "Together these used 7.3 vCPU-minutes."]}}